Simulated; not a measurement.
{"formula": "Hf5Ge4", "space_group": "Pnma", "property": "lattice thermal conductivity", "of": {"temperature_K": 600}, "method": {"name": "the phonons' Boltzmann equation with three-phonon, four-phonon and isotope scattering but none by electrons, and wave-like tunnelling between branches, on forces from r²SCAN", "program": "The DFT code, phono3py 4.13 and FourPhonon 1.3, with our own scripts for the force constants", "known_error": "In our test on six metals, against the lattice's part in published calculations that have the electrons' scattering, three came within 15% and three were about 2 to 4 times too high, and four carbides and nitrides that we checked for their high values were 4 to 9 times too high."}, "notes": ["The conductivity is a mean over directions, for the perfect lattice as it is at 0 K, whether or not that survives to this temperature.", "The force constants were fitted to the forces in 40 randomly displaced supercells, without the long-range forces of Born charges, which need a gap.", "In r²SCAN the crystal has no gap, or one of under 0.1 eV. Heat that electrons carry, which is most of a good metal's, is left out, and so is their scattering of phonons. In our test, InAs, InSb and black phosphorus, whose calculated gaps are under 0.1 eV, came within 13% of their measured conductivities. Cu, TiC and θ-TaN came within 15% of the lattice's part in published calculations that have that scattering, but W was 4 times as high. Al was about 2 to 3.5 times as high as published even without it. TiN, HfN, TaC and NbC, which were checked for their high values, were 4 to 9 times as high as published lattice parts.", "The strongest bonds set the cubic forces' share, which says little of a loosely held atom.", "The carriers' medians are weighted by the heat that each mode carries, and that of the free path needn't be the product of the other two. These medians follow whichever modes still carry the heat, so more scattering can raise them.", "Branches are counted from the lowest at each wavevector.", "The phonons' mesh has 147 wavevectors, and a listed mode's share of the heat is that of all its equivalent wavevectors together. The modes nearest Γ also stand for the longer waves that the mesh misses, so their shares, and those of the lowest frequencies, depend on the mesh.", "Tunnelling between branches is in the conductivity, and is left out of the shares of the heat and of the medians.", "An element's sites are numbered in the order in which the structure lists them.", "The heat capacity and the diffusivity too are the vibrations' alone.", "The supercells' electrons are smeared by 0.2 eV, which weakens any anomaly that comes from the Fermi surface.", "Wavevectors q are in the reciprocal axes of the conventional cell.", "The values leave out spin–orbit coupling."], "caution": "Some of these results are doubtful; see the notes after them.", "structure": {"cell": {"a": 7.026, "b": 13.413, "c": 7.105}, "sites": [["Hf", "4c", 0.1837, 0.25, 0.0027], ["Hf", "8d", 0.0164, 0.0953, 0.3232], ["Hf", "8d", 0.1432, 0.6235, 0.1659], ["Ge", "4c", 0.0558, 0.25, 0.6127], ["Ge", "4c", 0.3228, 0.25, 0.3541], ["Ge", "8d", 0.1998, 0.0409, 0.9651]], "relaxed_in": "r²SCAN", "starting_structure": "a calculated one from the Materials Project"}, "values": {"conductivity_W_per_m_K": 1.8, "conductivity_by_axis_W_per_m_K": {"a": 1.9, "b": 1.8, "c": 1.7}, "isotopically_pure_conductivity_W_per_m_K": 1.8, "conductivity_in_100_nm_grains_W_per_m_K": 1.4, "conductivity_by_axis_within_one_100_nm_grain_W_per_m_K": {"a": 1.5, "b": 1.4, "c": 1.3}, "frequency_below_which_heat_is_carried_in_100_nm_grains_cm-1": {"50%": 49, "90%": 105}, "percent_of_heat_by_the_lowest_three_branches_in_100_nm_grains": 55, "lattice_thermal_diffusivity_mm2_per_s": 0.81, "isochoric_heat_capacity_MJ_per_m3_K": 2.2, "heat_carriers": {"median_free_path_nm": 27, "median_speed_km_per_s": 2.5, "median_lifetime_ps": 9.5, "percent_of_heat_capacity_that_carries_half_the_heat": 0.57}, "frequency_below_which_heat_is_carried_cm-1": {"50%": 45, "90%": 92}, "percent_of_heat_by_frequency_cm-1": {"0 to 40": 41, "40 to 60": 36, "60 to 80": 10, "80 to 100": 4, "100 to 120": 3, "120 to 140": 3, "over 140": 3}, "percent_of_heat_by_branch": {"1": 18, "2": 25, "3": 16, "4": 13, "5": 10, "6": 1, "7 to 108": 17}, "modes_that_carry_the_most_heat": [{"branch": 3, "at": "q = (0, 0, 1/7)", "equivalent_wavevectors": 2, "frequency_cm-1": 31, "speed_km_per_s": 4.4, "lifetime_ps": 25, "percent_of_heat": 4.3}, {"branch": 4, "at": "q = (0, 1/3, 0)", "equivalent_wavevectors": 2, "frequency_cm-1": 39, "speed_km_per_s": 4.4, "lifetime_ps": 18, "percent_of_heat": 4.2}, {"branch": 5, "at": "q = (0, 1/3, 1/7)", "equivalent_wavevectors": 4, "frequency_cm-1": 49, "speed_km_per_s": 4.2, "lifetime_ps": 11, "percent_of_heat": 3.4}, {"branch": 3, "at": "q = (1/7, 0, 0)", "equivalent_wavevectors": 2, "frequency_cm-1": 30, "speed_km_per_s": 4.3, "lifetime_ps": 20, "percent_of_heat": 3.3}, {"branch": 5, "at": "q = (1/7, 1/3, 1/7)", "equivalent_wavevectors": 8, "frequency_cm-1": 54, "speed_km_per_s": 3.6, "lifetime_ps": 8.3, "percent_of_heat": 3.3}, {"branch": 2, "at": "q = (1/7, 1/3, 1/7)", "equivalent_wavevectors": 8, "frequency_cm-1": 34, "speed_km_per_s": 2.5, "lifetime_ps": 14, "percent_of_heat": 2.8}, {"branch": 2, "at": "q = (0, 1/3, 1/7)", "equivalent_wavevectors": 4, "frequency_cm-1": 29, "speed_km_per_s": 2.6, "lifetime_ps": 22, "percent_of_heat": 2.8}, {"branch": 3, "at": "q = (1/7, 0, 1/7)", "equivalent_wavevectors": 4, "frequency_cm-1": 41, "speed_km_per_s": 3.9, "lifetime_ps": 11, "percent_of_heat": 2.7}], "heat_capacity_weighted_anharmonic_linewidth_percent_of_frequency": 1.7, "cubic_forces_at_classical_thermal_displacements_percent_of_harmonic": 19, "four_phonon_percent_of_heat_carrying_phonons_scattering": 6, "tunnelling_percent_of_conductivity": 13}, "ground_state": {"method": "r²SCAN", "program": "dft", "energy_above_hull_meV_per_atom": 0, "magnetic_order": "none"}, "notes_on_the_results": {"notes": ["Its phonons live so long that scattering by electrons, which is left out, may well dominate. So the conductivity may be several times too high, and fall too fast with temperature.", "The conductivity would be 6% higher without four-phonon scattering, and unchanged in the relaxation-time approximation.", "Our own correction for the longest sound waves, which phono3py's mesh samples poorly, gives 15% of the conductivity.", "The grains' walls are taken to scatter every phonon. The conductivity in grains includes 0.23 W/(m K) of tunnelling, which was calculated again with the walls' scattering added to the modes' widths. The values by axis within one grain include tunnelling.", "Tunnelling isn't calculated again for the mean values without four-phonon scattering and with one isotope of each element, but is held at 0.23 W/(m K).", "By the fitted force constants, the lowest optical mode at Γ is 43 cm⁻¹, moving the atoms mostly along a, with 77% of its kinetic energy on Hf (34% on Hf3 and 26% on Hf2) and 23% on Ge; and the lowest mode of the waves that double the cell, at q = (0, 1/2, 0), is 26 cm⁻¹, moving the atoms mostly along a, with 76% of its kinetic energy on Hf (31% on Hf3 and 29% on Hf2) and 24% on Ge (12% on Ge3). Under 40 cm⁻¹ the fit can be off by tens of cm⁻¹, and can hide a weak instability. A mode can be low because its atoms are heavy, so these shares needn't show which atom is held most loosely.", "A separate calculation of its harmonic spectrum, by frozen waves, found no imaginary mode at its own wavevectors."]}, "run_times": {"this_property": ["Drawing of randomly displaced supercells: 4 s on 4 vCPUs (AMD EPYC).", "r²SCAN single point, 44 runs: from 2.6 min (108 atoms, 12 k-points) to 13 min (180 atoms, 15 k-points) on 16 vCPUs, summing to 4.4 h.", "phono3py and FourPhonon, phonon Boltzmann transport with three-phonon scattering and randomly sampled four-phonon processes, after a fit of force constants to given forces (36 atoms, 147 three-phonon q-points): 7.2 min on 16 vCPUs (Intel Xeon).", "Together these used 72 vCPU-hours."]}}